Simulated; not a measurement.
{"formula": "EuSe", "space_group": "Fm-3m", "property": "relaxed structure and ground state", "method": {"name": "optB88-vdW", "program": "VASP 6.6.1", "in_general": "The crystal is relaxed with density functional theory in VASP, a plane-wave PAW code, using optB88-vdW, a nonlocal van der Waals functional, with spin. DFT starts from a learned potential's guess (PET-MAD or PET-OMat) where that lies near the starting structure, and from the starting structure too where the guess goes far. A few collinear magnetic orders are tried wherever a moment survives, and the relaxation keeps the starting symmetry unless such an order lowers it. All this is at 0 K, for perfectly ordered crystals, without zero-point energy, spin–orbit coupling or a Hubbard U. VASP gives the energies, forces and stresses, and our own optimiser moves the atoms and the cell, with the stress corrected for the finite cutoff.", "caveats": ["The ground state's runs didn't search the filling of the open d or f shell, so a state of lower energy, perhaps with a gap, may have been missed."]}, "caution": "Some of these results are doubtful; see the notes after them.", "values": {"volume_Å3_per_atom": 28.16, "density_g_per_cm3": 6.81, "formation_energy_eV_per_atom": -2.142, "band_gap_eV": 0.0, "magnetic_order": "ferromagnetic", "net_spin_moment_μB_per_formula_unit": 6.98, "largest_atomic_spin_moment_μB": 6.78}, "structure": {"cell": {"a": 6.085}, "sites": [["Eu", "4a", 0, 0, 0], ["Se", "4b", 0.5, 0.5, 0.5]], "relaxed_in": "optB88-vdW", "starting_structure": "a measured one from the Crystallography Open Database", "before_relaxation": {"space_group": "Fm-3m", "cell": {"a": 6.191}, "sites": [["Eu", "4a", 0, 0, 0], ["Se", "4b", 0.5, 0.5, 0.5]]}}, "measured": ["Measured at an unlisted temperature: a = 6.191 Å (Wyckoff, Crystal Structures, volume 1, 1963; COD 9008634). The relaxed volume is 5.0% smaller."], "notes_on_the_results": {"notes": ["Relaxed EuSe: space group Fm-3m, 2 atoms in the primitive cell, 28.16 Å³ per atom, 6.81 g/cm³", "Neighbours: Eu has 6 Se at 3.04 Å [EuSe₆ octahedron]. Se has 6 Eu at 3.04 Å.", "Formation energy: −2.142 eV per atom, from bcc Eu (space group Im-3m, antiferromagnetic in optB88-vdW) and trigonal Se (space group P3_121).", "Magnetism: ferromagnetic, with a net moment of 6.98 μB per formula unit (μ₀M = 1.445 T). The pairs that Se bridges at over 140° are Eu–Se–Eu at 6.08 Å (180°). The moments within atomic spheres, whose radii are about 0.4 of each atom's shortest bond and so grow with it, are Eu 6.78, Se −0.06 μB.", "This is the lowest state found from five collinear starts. On the structure relaxed from parallel spins, rougher runs with fewer k-points give the states these energies in meV per Eu, by the share of Eu–Eu pairs that are opposed: parallel, 0; 1/4 at 4.30 Å and half at 6.08 Å, +11.7; 2/3 at 4.30 Å and none at 6.08 Å, +21; half at 4.30 Å and all at 6.08 Å, +24. With each relaxed and with the full k-points, the best other state of short period lies 21 meV per Eu higher. An order that turns over less often, as with two layers up and two down, or unevenly, as with one spin in four, lies closer to parallel spins, at +11.8 meV per Eu with the full k-points, but isn't counted as the best other state. The list leaves out further states, from +26 up.", "Band gap (optB88-vdW): none, as the valence and conduction bands overlap, by at least 0.28 eV. The density of states at the Fermi level, averaged over about 0.1 eV, is 0.45 per eV per atom. Its spin polarisation is 81%, in favour of the majority spin. It isn't a half-metal: the minority spin has a gap of 2.07 eV, but the Fermi level lies 0.18 eV above it. But optB88-vdW puts europium's filled 4f states too high, which often closes a gap, and makes what is said of the two spins unreliable. The electrons here nearly fill whole bands, so the real crystal may well be a semiconductor."], "on_the_method": {"caveats": ["The density of states at the Fermi level, averaged over about 0.1 eV, is 0.45 per eV per atom. Its spin polarisation is 81%, in favour of the majority spin. It isn't a half-metal: the minority spin has a gap of 2.07 eV, but the Fermi level lies 0.18 eV above it. But optB88-vdW puts europium's filled 4f states too high, which often closes a gap, and makes what is said of the two spins unreliable."]}}, "run_times": {"this_calculation": ["VASP, optB88-vdW single point, 8 runs (spin-polarised): from 16 s (2 atoms, 5×5×5 k-mesh, light settings) to 8.1 min (8 atoms, 1,024 k-points) on 16 vCPUs, summing to 19 min.", "The learned potential PET-OMat, finite-difference Hessian to precondition DFT's relaxation, 4 runs: from 7 s to 11 s (both of those: 2 atoms) on 4 vCPUs (AMD EPYC), summing to 34 s.", "VASP, optB88-vdW relaxation, 4 runs (spin-polarised): from 60 s (2 atoms, 9×9×9 k-mesh, 2 steps) to 16 min (4 atoms, 2,048 k-points, 6 steps) on 16 vCPUs, summing to 24 min.", "VASP, optB88-vdW single point with band energies (2 atoms, 16×16×16 k-mesh, bands at 77 k-points, spin-polarised): 1.9 min on 16 vCPUs (Intel Xeon).", "Together these used 12 vCPU-hours."]}}